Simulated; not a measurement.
{"fragment": "MoO(C2H5)Cl2", "formula": "MoC2H5OCl2", "face": "Mo(110)", "about": "Part of a network of reactions for the thermal atomic layer deposition of Mo on itself. The slab was cut from the crystal at rev-vdW-DF2's lattice (a = 3.149 Å), and is 6.7 Å thick, with its lowest 50% of atoms held. In rev-vdW-DF2's tests of this slab with Cl, CO and an adatom, a finer k-mesh than the energies' moved an energy of adsorption by up to 0.03 eV (1.5%), a wider cell (where the site was the same) by 0.02 eV (0.8%), and more held layers by 0.02 eV (0.9%), where the percentages are of those energies' mean size. ", "method": "Plane-wave PAW DFT. rev-vdW-DF2 made the structures and vibrations, from starts that learned potentials proposed, and r²SCAN+rVV10, optB88-vdW and RPBE are single points on those structures. optB88-vdW is close kin to rev-vdW-DF2, so their agreement shows little, and RPBE has no dispersion, so it binds large fragments too weakly. A star marks what is adsorbed. Each fragment is alone in its cell on a clean face, where a film that grows is crowded and rough. Energies are electronic, with no zero-point energy unless they say so. The slab is Mo64, with its lowest 32 atoms held, in a cell of 1.12 nm² by 25 Å, with a dipole correction. Its k-mesh is 2×2 shifted for structures and 3×3 for energies, which are extrapolated from a Gaussian smearing of 0.2 eV. Each energy had a search for lower electronic states. rev-vdW-DF2's also tested for a magnet, and the other methods have spin only where it found one. Free molecules and solids were relaxed in rev-vdW-DF2 too, in cells and meshes of their own, and each method has one cutoff for them and the slab. Atoms count as bonded within 1.22 times the sum of their covalent radii plus 0.1 Å, and hollows of different stacking aren't told apart. Wavenumbers are with the slab held still, so by the reduced mass the stretch of a bond to one of its atoms is too low, by up to about half where that atom is much the lighter.", "search": "The learned potential PET-MAD relaxed 112 starts, which were made by docking it at random sites. It then tried 96 changes to the lowest. Another learned potential relaxed 144 more starts. DFT relaxed 5 of the proposed structures.", "known_errors": ["Against 9 binding energies of H, O and small molecules on Ru, Rh and Ir, derived from measurements, the mean absolute error was 0.33 eV (29% of the mean size) in rev-vdW-DF2, 0.49 (43%) in r²SCAN+rVV10, 0.33 (29%) in optB88-vdW and 0.29 (25%) in RPBE. In rev-vdW-DF2, all of them were too strong. RPBE's error is mostly that of NH₃ and two alkanes, which it binds too weakly or not at all. In rev-vdW-DF2, 7 differences between them of over 0.2 eV (0.61 on average) were 25% off, and 100% had the right sign. So rev-vdW-DF2 missed our pass mark (0.2 eV and 25%, with differences under 50% off and 85% right in sign). Trends between faces are barely tested. No measured case had a halogen, a precursor or a large ligand, or was on Mo or a compound.", "In all 26 whole reactions that were checked against tabulated enthalpies (of metal halides, carbonyls and RuO₄), all four methods put the way from the gaseous precursor to the film too far uphill, by a mean 1.6 to 1.9 eV a molecule (47% to 57% of the mean size). Their spread doesn't show this error, and how it's shared among the steps is unknown.", "A random 75 early fragments were searched again, about three times as hard and from another seed. In rev-vdW-DF2 that found a state over 0.1 eV lower (3% of a mean formation energy) in 6 of them, by at most 0.8 eV. The larger ones among them had had about 50 to 65 starts on PET-MAD, where later ones have 112."], "first_starts_that_became_something_else_on_PET-MAD": {"MoO(C2H5)Cl* + Cl*": 41, "MoO(C2H5)* + 2 Cl*": 21, "Mo(C2H5)Cl2* + O*": 2, "Mo(C2H5)Cl* + Cl* + O*": 1, "others": 1}, "formation_energy_eV": {"reaction": "Mo(solid) + 2 CH4(g) + 2 HCl(g) + H2O(g) → MoO(C2H5)Cl2* + 3.5 H2(g)", "rev-vdW-DF2": -3.31, "r²SCAN+rVV10": -3.65, "optB88-vdW": -3.51, "RPBE": -1.08, "range": "2.57 eV, 89% of their mean size (0.34 eV without RPBE)", "signs": "agree"}, "in_rev-vdW-DF2": {"bonded": "Mo to 4 Mo; C to 1 Mo; Cl to 2 Mo; Cl to 3 Mo; O to 3 Mo", "bonds_to_the_slab_Å": {"Mo1–Mo(s)": [2.45, 2.64, 2.69, 3.13], "C2–Mo(s)": [2.69], "Cl9–Mo(s)": [2.6, 2.62], "Cl10–Mo(s)": [2.66, 2.66, 2.67], "O11–Mo(s)": [2.09, 2.15, 2.19]}, "own_bonds_Å": {"Mo1–C2": 2.18, "Mo1–C5": 2.58, "C2–C5": 1.53, "Mo1–H8": 2.17, "Mo1–Cl9": 2.62, "Mo1–Cl10": 2.81, "Mo1–O11": 2.14}, "bader_charge_e": -1.92, "bader_charges_e": {"Mo1": 0.79, "C2": -0.33, "C5": -0.01, "Cl9": -0.61, "Cl10": -0.62, "O11": -1.11}, "work_function_eV": {"clean": 4.84, "with_it": 4.07}, "d_band_centre_of_the_bonded_atoms_when_clean_eV": -0.21, "largest_move_of_a_slab_atom_Å": 0.14, "wavenumbers_cm-1": "50 77 101 103 106 125 149 164 179 192 209 224 250 284 328 356 453 457 619 901 917 984 1120 1170 1319 1368 1379 1462 2577 2610 2933 2976 3041", "poses_and_their_eV_above_it_on_the_structures_mesh": [["Mo to 3 Mo; C to 1 Mo; Cl to 2 Mo; Cl to 3 Mo; O to 3 Mo", 0.0], ["Mo to 4 Mo; C to 1 Mo; Cl to 2 Mo; Cl to 3 Mo; O to 3 Mo", 0.0], ["Mo to 4 Mo; C to 1 Mo; Cl to 2 Mo; Cl to 3 Mo; O to 3 Mo", 0.04], ["Mo to 3 Mo; Cl to 3 Mo; Cl to 2 Mo; O to 3 Mo", 0.09], ["Mo to 4 Mo; C to 1 Mo; H to 1 Mo; Cl to 2 Mo (×2); O to 3 Mo", 0.13]], "structure_Å": "Mo1 0.00 0.00 1.91; C2 -2.06 0.26 2.57; H3 -2.74 -0.61 2.54; H4 -2.67 1.16 2.28; C5 -1.48 0.45 3.97; H6 -1.60 1.47 4.36; H7 -1.89 -0.27 4.69; H8 -0.35 0.28 4.03; Cl9 0.28 2.58 2.27; Cl10 2.79 -0.30 2.11; O11 -0.02 -2.09 1.43; Mo(s) -2.21 1.26 0.08; Mo(s) -1.37 -1.27 0.05; Mo(s) 0.58 1.39 -0.02; Mo(s) 1.44 -1.31 0.05; Mo(s) -0.40 3.89 0.11; Mo(s) 3.29 1.30 0.03; Mo(s) 4.15 -1.32 0.06; Mo(s) -0.31 -3.82 0.11"}, "run_times": ["a search for a fragment's poses with the learned potential PET-MAD (75 atoms): 792 s on 16 vCPUs (Intel Xeon).", "relaxations with a learned potential, and not DFT (75 atoms): 18 s on one shared H100.", "rev-vdW-DF2 relaxation of a slab, 6 runs (64 to 75 atoms): 29 to 479 s each on 16 vCPUs (AMD EPYC, Intel Xeon).", "rev-vdW-DF2 single point on a slab, with a search for lower electronic states, 4 runs (64 to 75 atoms): 20 to 401 s each on 16 vCPUs (AMD EPYC).", "r²SCAN+rVV10 single point on a slab, with a search for lower electronic states, 2 runs (64 to 75 atoms): 156 to 166 s each on 16 vCPUs (AMD EPYC).", "optB88-vdW single point on a slab, with a search for lower electronic states, 2 runs (64 to 75 atoms): 41 to 55 s each on 16 vCPUs (AMD EPYC).", "RPBE single point on a slab, with a search for lower electronic states, 2 runs (64 to 75 atoms): 45 to 70 s each on 16 vCPUs (AMD EPYC, Intel Xeon).", "rev-vdW-DF2 force constants of an adsorbate by finite differences in the DFT code, 2 runs (75 atoms): 396 to 652 s each on 16 vCPUs (AMD EPYC)."]}